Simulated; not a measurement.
{"material": "amorphous Ge₁₀Te₉₀", "family": "infrared chalcogenide glasses", "design": {"base": "Te", "second": "Ge", "second_percent": 10, "third": null, "third_percent": 0, "fourth": null, "fourth_percent": 0}, "nominal_atomic_percent": {"Ge": 10.0, "Te": 90.0}, "method": "One cell of this glass, which learned potentials quenched from the melt and DFT then relaxed. One cell's values scatter about the glass's. The melts were cooled under a load, which was chosen to bring six trial glasses near their measured densities. So fast a quench leaves more disorder than a real glass has, and the composition may really crystallise or unmix. The cells were relaxed in r²SCAN+rVV10 at one k-point, without spin, first by VASP and then more tightly by our DFT code, which moved this cell's atoms by up to 1.10 Å. The density, the neighbours, the spectrum and HSE06's levels are our DFT code's, of the cells as it left them. The moduli, the formation energy and any dielectric constant are VASP's, of the cells as VASP had left them. A cell counts as relaxed if no force is over 0.15 eV/Å. A learned potential proposes how the ions follow a strain or a field, and directions in which it slides are pinned. That can leave one cell's modulus a fifth too high. The moduli are Voigt's averages, an upper bound. Neighbours are counted within 0.4 Å of the sum of their covalent radii but not across four-membered rings, and their means are over the atoms. The mean bond length averages each kind of bond's median. The formation energy is from the elements' crystals and molecules, whose runs had their own cutoff and k-meshes, with no correction. The electrons' responses are plain r²SCAN's. The spectrum is our DFT code's, of independent electrons on a 2×2×2 mesh, with the empty bands raised by HSE06's shift. Tauc's line is fitted where α is 100,000 to 400,000 per cm. The index is at 1550 nm, from that spectrum alone. The index leaves out the defects' absorption, below the Tauc gap or under 0.25 eV in r²SCAN. A nearly gapless cell's index can be a fifth from the others'. In plain r²SCAN this cell's gap is 0.64 eV at Γ, but 0.49 eV on the spectrum's mesh, so a gap at Γ overstates its band gap.", "check_against_measurements": {"summary": "Against measurements on chalcogenide films and glasses, this method's mean error, and its root-mean-square error in a change, were: density 3% low and 4% (32 cases, and 1 with no value); Young's modulus 14% low and 20% (32 cases); index 7% high and 11% (18 cases); dielectric constant κ 4% high and 24% (8 cases, and 2 with no value); Tauc gap 22% low and 29% (27 cases). Over amorphous materials of all sorts, they were 1% high and 2% for 50 bond lengths, and 1% high and 13% for 53 coordination numbers. Between like materials the Tauc gap did no better than predicting no change. There were too few cases to judge dielectric constant κ. No formation energy or thermal conductivity was compared. The check didn't have our DFT code's relaxation, spectra and levels, so the errors with those are untested.", "properties": {"density": {"bar": "met", "least_change_taken_as_resolved": "10%"}, "Young's modulus": {"bar": "missed, with an error in a change of 20%, against a bar of 13% and 44% for predicting no change", "least_change_taken_as_resolved": "22%"}, "refractive index": {"bar": "missed, with an error in a change of 11%, against a bar of 3.5% and 22% for predicting no change", "least_change_taken_as_resolved": "13%"}, "mean bond length": {"bar": "missed, with an error in a change of 2.7% among films, against a bar of 2% and 22% for predicting no change", "least_change_taken_as_resolved": "4%"}, "mean coordination number": {"bar": "missed, with an error in a change of 13% (15% among films), against a bar of 10% and 69% for predicting no change", "least_change_taken_as_resolved": "17%"}}, "failed": {"Tauc gap, between like materials": "an error in a change of 29%, against a bar of 9% and 24% for predicting no change"}}, "atoms_in_the_cell": {"Ge": 10, "Te": 90}, "density_g_per_cm3": 5.499, "youngs_modulus_gpa": null, "mean_coordination": 2.36, "mean_bond_length_angstrom": 2.758, "formation_energy_ev_per_atom": 0.111, "refractive_index": null, "tauc_gap_ev": 0.645, "bulk_modulus_gpa": null, "shear_modulus_gpa": null, "hse06_gap_between_levels_at_gamma_ev": 0.94, "failures": ["It gave no response to a field. The electrons didn't reach self-consistency."], "structure_from_the_learned_potential": {"cubic_cell_side_angstrom": 15.17, "positions_angstrom": {"Ge": [[7.441, 2.022, 6.544], [2.391, 7.268, 9.559], [8.082, 2.639, 2.56], [12.236, 1.048, 7.021], [6.001, 11.766, 12.411], [11.231, 7.244, 1.469], [1.894, 6.565, 5.709], [4.356, 11.102, 3.55], [4.554, 7.911, 1.077], [1.32, 12.88, 5.439]], "Te": [[10.889, 1.912, 11.321], [9.581, 4.577, 3.76], [7.063, 2.284, 10.541], [3.934, 7.521, 7.248], [10.18, 0.907, 8.755], [10.162, 13.749, 0.811], [13.642, 5.2, 10.866], [14.124, 12.788, 14.616], [9.438, 12.51, 13.607], [12.262, 11.93, 11.57], [11.549, 7.193, 8.436], [1.49, 1.372, 13.82], [8.685, 14.88, 6.069], [14.224, 2.178, 8.179], [11.121, 10.737, 5.725], [5.043, 13.605, 3.31], [3.539, 4.51, 2.699], [3.601, 10.847, 12.723], [13.172, 4.62, 6.365], [6.729, 4.838, 0.925], [11.917, 2.518, 4.919], [2.706, 13.498, 12.741], [7.301, 7.586, 8.92], [6.788, 0.28, 12.581], [1.67, 9.832, 9.914], [10.928, 4.663, 11.049], [2.695, 10.592, 5.593], [2.551, 6.154, 0.419], [12.151, 9.94, 1.973], [8.817, 5.018, 14.209], [3.43, 10.355, 1.246], [3.898, 13.838, 0.711], [1.987, 4.126, 10.77], [1.227, 8.505, 3.971], [9.1, 3.699, 7.703], [7.819, 11.01, 7.352], [9.9, 11.768, 2.869], [2.108, 3.677, 7.998], [14.463, 15.156, 10.182], [5.211, 4.895, 11.372], [6.109, 2.609, 4.443], [11.754, 11.517, 8.843], [14.819, 6.233, 2.914], [9.812, 0.486, 3.694], [6.444, 9.68, 4.173], [6.109, 13.588, 10.558], [13.012, 9.123, 12.258], [5.525, 2.794, 14.535], [9.066, 12.248, 9.524], [0.211, 10.25, 14.011], [12.489, 0.226, 14.219], [6.784, 13.014, 14.606], [12.602, 13.978, 5.683], [3.076, 14.681, 6.343], [7.617, 5.913, 6.645], [10.376, 2.793, 14.859], [1.644, 7.139, 12.851], [12.572, 6.654, 4.461], [7.67, 9.883, 11.864], [4.372, 11.51, 8.702], [0.045, 6.862, 7.63], [10.057, 8.188, 6.348], [4.623, 4.75, 7.426], [5.537, 1.569, 8.323], [3.842, 1.56, 1.259], [14.443, 8.362, 0.822], [4.264, 7.568, 11.637], [6.476, 8.402, 14.126], [1.346, 0.947, 3.488], [13.808, 6.413, 13.41], [14.439, 1.017, 1.389], [14.136, 1.722, 12.44], [14.973, 9.625, 7.778], [5.907, 12.963, 6.771], [12.018, 4.049, 1.551], [3.027, 1.609, 11.539], [14.597, 13.038, 7.347], [1.562, 3.559, 4.438], [10.419, 9.095, 14.684], [13.672, 10.046, 4.669], [10.621, 8.158, 10.875], [2.558, 13.644, 8.872], [14.543, 3.644, 0.22], [5.049, 7.287, 3.667], [7.754, 5.99, 11.093], [0.945, 12.817, 2.824], [13.451, 13.256, 2.28], [15.132, 12.764, 11.768], [8.081, 9.733, 0.935], [8.774, 7.049, 2.632]]}}, "structure_relaxed_by_dft": {"cubic_cell_side_angstrom": 15.449, "positions_angstrom": {"Ge": [[7.597, 2.274, 6.688], [2.303, 7.319, 9.797], [8.252, 3.412, 3.279], [12.546, 0.956, 7.118], [6.569, 12.415, 12.351], [10.842, 7.534, 1.119], [1.823, 7.045, 5.901], [4.84, 11.292, 3.748], [4.348, 7.831, 1.415], [1.574, 13.11, 5.554]], "Te": [[11.209, 1.09, 11.213], [10.081, 5.173, 3.961], [7.154, 2.695, 10.604], [3.895, 7.647, 7.556], [10.29, 0.7, 8.58], [10.77, 14.031, 0.856], [13.457, 4.739, 10.914], [14.809, 12.699, 15.008], [10.063, 13.09, 13.828], [12.765, 11.874, 11.851], [11.782, 6.951, 8.778], [1.647, 1.179, 14.007], [8.726, 0.135, 5.682], [14.512, 1.893, 8.477], [11.246, 10.764, 5.832], [5.203, 13.831, 3.533], [3.21, 4.492, 2.963], [4.309, 11.22, 12.727], [13.361, 4.748, 6.29], [6.886, 4.51, 1.283], [12.118, 2.571, 5.079], [3.036, 13.626, 13.177], [7.601, 7.858, 9.323], [7.294, 0.586, 12.513], [1.529, 9.808, 10.352], [10.898, 3.776, 11.468], [3.043, 10.824, 5.764], [2.319, 6.594, 0.317], [11.58, 10.235, 1.597], [8.923, 4.695, 14.795], [4.083, 10.474, 1.382], [4.233, 13.89, 0.488], [1.98, 4.114, 11.167], [1.368, 9.127, 4.277], [9.249, 3.972, 7.836], [7.798, 11.483, 6.648], [9.592, 12.047, 2.433], [1.966, 3.872, 8.419], [15.02, 15.111, 10.214], [5.183, 5.246, 11.699], [6.159, 3.326, 4.825], [11.825, 11.839, 9.247], [14.922, 6.711, 2.793], [9.213, 0.999, 3.006], [6.96, 9.936, 4.428], [6.109, 14.221, 10.528], [13.307, 8.751, 12.374], [6.39, 2.219, 14.832], [9.343, 13.028, 9.702], [0.542, 10.1, 0.575], [13.216, 15.213, 14.319], [7.388, 13.545, 14.584], [13.264, 14.606, 5.32], [2.759, 14.793, 7.184], [7.57, 6.08, 7.123], [10.551, 2.669, 0.286], [1.991, 8.676, 13.896], [12.843, 7.244, 4.691], [8.36, 10.857, 11.316], [4.948, 11.788, 9.143], [15.341, 7.067, 7.776], [10.384, 8.281, 6.712], [4.516, 4.842, 7.783], [5.661, 1.802, 8.469], [4.106, 1.193, 0.66], [13.899, 8.231, 0.583], [4.114, 7.839, 11.78], [6.076, 7.537, 14.92], [1.327, 1.905, 3.345], [13.94, 6.062, 13.256], [14.908, 1.056, 1.381], [14.594, 1.308, 12.466], [14.985, 9.71, 8.339], [5.572, 13.232, 6.68], [12.476, 4.236, 1.533], [3.189, 1.667, 11.778], [14.655, 12.579, 6.605], [1.03, 4.516, 4.777], [9.815, 8.959, 14.5], [13.236, 10.162, 3.996], [10.926, 8.125, 11.155], [2.307, 12.732, 9.102], [14.672, 3.519, 15.44], [4.828, 6.747, 3.715], [7.75, 6.338, 11.578], [1.639, 13.645, 3.008], [14.383, 13.278, 2.447], [0.056, 12.672, 12.136], [7.458, 9.837, 0.19], [8.778, 7.32, 2.767]]}}, "structure_as_vasp_had_left_it": {"cubic_cell_side_angstrom": 15.429, "positions_angstrom": {"Ge": [[7.482, 2.045, 6.668], [2.326, 7.39, 9.568], [8.416, 3.085, 2.935], [12.44, 0.992, 6.943], [6.33, 12.268, 12.424], [11.185, 7.589, 1.457], [1.946, 7.023, 5.746], [4.697, 11.318, 3.936], [4.527, 7.923, 1.363], [1.534, 13.231, 5.651]], "Te": [[11.144, 1.35, 11.238], [9.984, 5.018, 4.042], [7.095, 2.57, 10.622], [3.983, 7.799, 7.415], [10.313, 0.714, 8.621], [10.547, 14.089, 0.87], [13.547, 4.849, 10.799], [14.703, 12.76, 15.241], [9.869, 13.03, 13.879], [12.468, 12.099, 11.82], [11.768, 7.103, 8.5], [1.514, 1.38, 14.057], [8.447, 15.098, 5.925], [14.497, 2.083, 7.999], [11.005, 10.787, 5.955], [4.955, 13.862, 3.489], [3.549, 4.518, 2.917], [3.987, 11.272, 12.888], [13.808, 4.382, 6.079], [6.828, 4.619, 1.157], [12.032, 2.49, 4.802], [2.875, 13.822, 13.148], [7.614, 7.687, 9.221], [7.059, 0.483, 12.571], [1.492, 9.902, 10.251], [10.919, 4.072, 11.298], [2.787, 10.845, 5.81], [2.77, 6.364, 0.13], [12.027, 10.294, 2.055], [8.859, 4.684, 14.663], [4.183, 10.518, 1.49], [4.022, 13.931, 0.448], [2.018, 4.324, 11.09], [1.322, 9.031, 4.055], [9.248, 3.596, 7.835], [7.716, 11.169, 7.023], [9.869, 12.005, 2.625], [1.972, 3.979, 8.346], [14.878, 15.233, 10.373], [5.211, 5.161, 11.604], [6.288, 2.999, 4.589], [11.712, 11.61, 9.157], [0.071, 6.657, 2.535], [9.784, 0.659, 3.749], [6.802, 9.928, 4.578], [6.078, 14.079, 10.557], [13.106, 8.772, 12.293], [6.177, 2.325, 14.862], [9.133, 12.586, 9.719], [0.665, 10.374, 0.225], [12.969, 0.002, 14.337], [7.175, 13.429, 14.639], [12.769, 14.152, 5.662], [3.007, 14.828, 7.171], [7.601, 5.861, 7.06], [10.355, 2.588, 0.193], [2.164, 7.953, 13.328], [13.088, 6.432, 3.977], [8.114, 10.58, 11.506], [4.862, 11.636, 9.032], [15.415, 7.089, 7.656], [10.252, 8.164, 6.45], [4.573, 4.957, 7.657], [5.498, 1.886, 8.47], [3.96, 1.25, 0.794], [14.233, 8.304, 0.493], [4.338, 7.888, 11.596], [6.366, 7.819, 14.905], [1.202, 1.788, 3.415], [13.913, 6.19, 13.181], [14.664, 1.2, 1.341], [14.422, 1.571, 12.575], [15.054, 9.767, 8.118], [5.635, 13.23, 6.817], [12.126, 4.383, 1.628], [3.05, 1.806, 11.796], [14.788, 13.121, 7.221], [1.2, 4.368, 4.65], [10.267, 9.073, 14.738], [13.389, 10.389, 4.616], [10.793, 8.055, 10.961], [2.297, 12.854, 9.174], [14.468, 3.785, 0.113], [4.959, 6.815, 3.708], [7.786, 6.252, 11.556], [1.619, 13.766, 3.076], [14.258, 13.583, 2.443], [15.138, 12.842, 11.788], [7.936, 9.833, 0.609], [8.847, 7.246, 2.752]]}}, "notes_on_the_results": {"why_null": "Values of refractive_index that aren't known to be sound are left out. Values of youngs_modulus_gpa, bulk_modulus_gpa and shear_modulus_gpa that aren't known to be sound are left out."}, "run_times": ["melt and quench on a learned NEP in LAMMPS, and an anneal on PET-MAD-S 1.6, 6 runs (100 atoms): 616 to 1,425 s each on 4 vCPUs (AMD EPYC, Intel Xeon).", "r²SCAN+rVV10 relaxation in our DFT code, 6 runs (100 atoms): 222 to 1,266 s each on 8 vCPUs (Intel Xeon).", "r²SCAN optical spectrum and HSE06 levels in our DFT code, 6 runs (100 atoms): 163 to 391 s each on 16 vCPUs (AMD EPYC, Intel Xeon)."]}